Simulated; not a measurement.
{"formula": "Sr5YS6", "space_group": "C2/m", "property": "optical response and colour of a metal", "method": {"name": "r²SCAN+rVV10", "program": "dft", "known_error": "In our tests on 21 metals, its reflectance near 633 nm missed the measured one by 4 percentage points in the median, but by 19 to 28 in copper, TiN and AuAl₂, and in an earlier test by 38 in VN."}, "notes": ["The spectrum is that of independent particles, without local fields or spin–orbit coupling. The free electrons' damping isn't calculated, but taken as 0.1 eV. The transitions between bands are smeared by 0.1 eV, and their lifetimes, which would smooth peaks and dips, are left out.", "A reflectance is a flat surface's at normal incidence, and the colour is that of its mirror reflection in daylight. They and ε are means over polarisations. The film is free-standing and has that mean ε, and the sunlight is AM1.5G. The sphere is far smaller than the wavelength, and a value for a range is a mean over photon energy.", "The lowest plasmon is taken as the first energy at which ε₁ rises through zero with an ε₂ under 2, or under 5 if that zero is sharp. The strongest peak of energy loss can lie far higher."], "values": {"unscreened_plasma_energy_of_free_electrons_eV": 2.72, "least_unscreened_plasma_energy_over_polarisations_eV": 2.6, "polarisation_of_plasmon_and_onset": "in the direction in which the crystal conducts best", "lowest_plasmon_eV": 1.33, "interband_onset_eV": null, "width_of_clear_window_above_plasmon_eV": 2.47, "reflectance_percent": {"450 nm": 12, "550 nm": 9, "633 nm": 7, "650 nm": 6}, "permittivity_at_633_nm": {"ε1": 2.8, "ε2": 0.26}, "interband_ε2": {"0.5 eV": 1.5, "0.75 eV": 0.37, "1 eV": 0.12, "1.25 eV": 0.05, "1.5 eV": 0.14, "2 eV": 0.16, "3 eV": 0.08, "5 eV": 3.7}, "colour_CIELAB": {"L*": 36, "a*": -2, "b*": -10, "C*": 10}, "sunlight_absorbed_by_an_opaque_piece_percent": 72, "daylight_through_a_10_nm_film_percent": 96, "width_of_hyperbolic_range_eV": 0.0, "absorption_of_a_small_sphere_in_water_um2_per_um3": {"400 to 700 nm": 0.91, "700 to 1350 nm": 20}, "mean_interband_ε2_from_800_to_2500_nm": 0.29}, "structure": {"cell": {"a": 7.243, "b": 12.529, "c": 7.234, "beta": 109.52}, "sites": [["Sr", "2a", 0, 0, 0], ["Sr", "4g", 0, 0.3305, 0], ["Sr", "4h", 0, 0.1662, 0.5], ["Y", "2d", 0, 0.5, 0.5], ["S", "4i", 0.2632, 0, 0.7411], ["S", "8j", 0.2391, 0.3409, 0.7403]], "relaxed_in": "r²SCAN+rVV10", "starting_structure": "a calculated one from the Alexandria database"}, "ground_state": {"method": "r²SCAN+rVV10", "program": "dft", "energy_above_hull_meV_per_atom": 26, "magnetic_order": "none"}, "notes_on_the_results": {"notes": ["The free electrons' plasma energy is 2.72 eV (2.9 at 48° from a, 2.7 at 28° from c and 2.6 along b). The plasmon is given for light polarised in the direction in which the crystal conducts best. With the transitions between bands, the lowest plasmon lies at 1.33 eV, where that polarisation's ε₁ rises through zero and ε₂, with the free electrons' part, is 0.38.", "For light polarised in the direction in which the crystal conducts best, the ε₂ of the transitions between bands is already over 1 at 0.3 eV, the lowest energy that is looked at, so no onset is given. But it falls under 1 higher up. Counting only energies below 5 eV, it stays there longest from 0.31 eV, and that stretch ends at 3.80 eV. It stays under 1 from the plasmon up to 3.80 eV, which is a clear window of 2.47 eV.", "Between 0.5 and 5 eV, a small sphere of it in water absorbs with its most prominent peak at 1.01 eV, where its cross-section for each volume is 122 μm² per μm³ and ε is −3.7 + 0.85i for the polarisation that absorbs most. The sphere's plasmon needs ε₁ near −3.5 and a small ε₂.", "The remaining notes are on the crystal's structure and ground state.", "The ground state's Fermi level lies about 0.7 eV above a gap of about 2.6 eV, with 1 electron between them for every 12 atoms."]}, "run_times": {"this_property": ["r²SCAN+rVV10 single point with independent-particle optics (12 atoms, 6×6×6 k-mesh, 167 bands, k·p interpolation between the k-points): 56 s on 16 vCPUs (AMD EPYC)."]}}